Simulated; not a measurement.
{"formula": "Li2SO4·H2O", "space_group": "P2_1", "property": "an insulator's quasiparticle gap, as photoemission measures it", "method": {"name": "a repeat of G₀W₀, starting from the crystal as relaxed in r²SCAN", "program": "VASP 6.6.1", "settings": {"start": "r²SCAN"}, "as_run": ["G₀W₀ was repeated only on a coarser k-mesh and with the smaller bases, with no estimate of the repeat's own error. The corrections for finer meshes and for the largest basis are our DFT code's in both results, and are unchecked."], "by_quantity": ["band gap, least direct gap: G₀W₀ from r²SCAN"], "the_first_calculation_in_general": "One step of many-body perturbation theory corrects a starting functional's band edges for screened exchange and correlation. Excitons, phonons and spin–orbit coupling, which usually lower absorption edges, are left out. Started from r²SCAN it averaged 0.1 eV above 24 simple solids' measured gaps, and started from HSE06 0.3, scattering by 0.2. From r²SCAN, shallow filled d levels left gaps too narrow, by 1.4 eV in CuCl and 0.5 in ZnO, probably partly because our basis is incomplete. Our DFT code calculates the quasiparticle levels. Our own scripts extrapolate them in plane waves and k-points, interpolate the corrections onto the crystal's denser bands, and for heavy atoms may estimate spin–orbit coupling from its effect in r²SCAN."}, "notes": ["VASP repeated G₀W₀ from r²SCAN on the ground state's structure, with its own PAW files, on 4 k-points. VASP also repeated the runs that extrapolate the basis, up to a cutoff of 165 eV in the screening, on a coarse mesh. The corrections for finer meshes and higher cutoffs are our DFT code's."], "caution": "Some of these results are doubtful; see the notes after them.", "values": {"band_gap_by_G₀W₀_from_r²SCAN_in_eV": 9.76, "least_direct_gap_by_G₀W₀_from_r²SCAN_in_eV": 9.76, "excess_of_the_least_direct_gap_over_the_band_gap_by_G₀W₀_from_r²SCAN_in_eV": 0}, "structure": {"cell": {"a": 5.457, "b": 4.82, "c": 8.134, "beta": 107.05}, "sites": [["Li", "2a", 0.0593, 0, 0.3953], ["Li", "2a", 0.1959, 0.5099, 0.0068], ["H", "2a", 0.4719, 0.8927, 0.3149], ["H", "2a", 0.4931, 0.6348, 0.5485], ["S", "2a", 0.209, 0.0122, 0.7919], ["O", "2a", 0.0645, 0.124, 0.621], ["O", "2a", 0.1028, 0.1331, 0.9244], ["O", "2a", 0.1764, 0.7065, 0.79], ["O", "2a", 0.4138, 0.9645, 0.4088], ["O", "2a", 0.4811, 0.0869, 0.8287]], "relaxed_in": "r²SCAN", "starting_structure": "a measured one from the Crystallography Open Database"}, "notes_on_the_results": {"notes": ["Band gap by G₀W₀: 9.76 eV with VASP's runs in place of those of our DFT code, against 9.80 from our DFT code alone.", "G₀W₀ was repeated only on a coarser k-mesh and with the smaller bases, with no estimate of the repeat's own error. The corrections for finer meshes and for the largest basis are our DFT code's in both results, and are unchecked."]}, "run_times": {"this_calculation": ["VASP, G₀W₀@r²SCAN quasiparticle energies with their ground state, 3 runs (20 atoms, 4 k-points): from 4.2 min (512 bands, 100 eV screening cutoff) to 6.5 min (1,024 bands, 165 eV screening cutoff) on 16 vCPUs (AMD EPYC), summing to 15 min."]}}